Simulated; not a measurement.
{"formula": "AlRhSe3", "space_group": "Pnma", "property": "band gap", "method": {"name": "HSE06, without phonons or spin–orbit coupling, but for the values that name the coupling", "program": "dft", "known_error": "In our tests on 13 compounds of Ru, Rh or Os without moments, to which it gave under 2.3 eV, HSE06's gap was always wider than the measured one, by 0.35 eV on average."}, "notes": ["HSE06's band edges were sought on its k-mesh, at points where the ground state's bands lie at or near their edges, and where its own levels pointed to a narrower gap. So a place that symmetry doesn't fix is usually taken from those bands, and is only rough.", "Coordinates of k are in the reciprocal axes of the conventional cell."], "structure": {"cell": {"a": 10.104, "b": 3.773, "c": 12.385}, "sites": [["Al", "4c", 0.2363, 0.25, 0.2066], ["Rh", "4c", 0.4062, 0.25, 0.8918], ["Se", "4c", 0.2624, 0.25, 0.396], ["Se", "4c", 0.4056, 0.25, 0.6839], ["Se", "4c", 0.4322, 0.25, 0.0925]], "relaxed_in": "r²SCAN", "starting_structure": "a guess, made by putting other elements into another crystal's structure, and relaxing or resizing it with learned potentials"}, "values": {"band_gap_eV": 2.12, "gap_type": "indirect", "valence_top_at": "near k = (0.33, 0.14, 0.33)", "conduction_bottom_at": "Γ", "least_direct_gap_eV": 2.17, "least_direct_gap_at": "Γ", "band_gap_with_spin_orbit_eV": 2.09}, "ground_state": {"method": "r²SCAN", "program": "dft", "energy_above_hull_meV_per_atom": 2, "band_gap_eV": 1.37, "magnetic_order": "none"}, "notes_on_the_results": {"notes": ["The gap with spin–orbit coupling is HSE06's, less the 0.03 eV that the coupling takes from the gap in r²SCAN on this structure."]}, "run_times": {"this_property": ["HSE06 single point with band energies (20 atoms, 63 k-points, bands at 11 k-points): 58 s on 32 vCPUs (AMD EPYC).", "r²SCAN+SOC single point with band energies (20 atoms, 20 k-points, with a search for the band edges over many further k-points): 26 s on 16 vCPUs (AMD EPYC).", "Together these used 38 vCPU-minutes.", "Of these, the runs added for a study of the band edges with spin–orbit coupling (methods run: r²SCAN+SOC) used 6.9 vCPU-minutes.", "A calculation may also rest on runs that weren't added for it."]}}